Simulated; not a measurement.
{"series": "Ions by the loss of Cl from VOClₙ, in the gas", "what_changes": "the number of Cl ligands, n", "about": "These values are gathered from the members' own records, and the series may have further members that aren't given here. A pair of members is compared in the methods that have both. The methods disagree on it if two put it in opposite orders, each by more than any stated margin, and it's otherwise too close to tell if one is within that margin. Signs are counted likewise. A percentage is null where the mean size is within the margin. Agreement between methods doesn't show that they're right.", "quantities": [{"quantity": "the threshold at 0 K of dissociative attachment, with the electron on what is lost, in eV", "methods_and_checks": ["A threshold is the least energy that an electron has to bring for the parts at rest, with no barrier or resonance calculated, and a negative one means that the step gives out energy. Single points in PySCF, in a triple-zeta basis with diffuse functions (quadruple zeta for CCSD(T)), on ωB97X-D3(BJ) structures, with a shared spin–orbit shift and, unless the value is vertical, zero-point energy. A member may never have been made. Each ion has the lowest form that any start reached. Other isomers weren't searched for, and may lie lower. Thresholds of attachment aren't checked against measurements."], "members": [{"member": "e⁻ + VOCl → VO + Cl⁻", "ωB97M-V": 0.94, "PBE0-D3(BJ)": 0.77, "r²SCAN-D4": 0.7, "B2GP-PLYP-D3(BJ)": 0.92, "CCSD(T)": 0.93}, {"member": "e⁻ + VOCl2 → VOCl + Cl⁻", "note": "ωB97M-V is 0.42 eV from CCSD(T) for this value, so the main value is unsure.", "ωB97M-V": 0.31, "PBE0-D3(BJ)": 0.49, "r²SCAN-D4": 0.96, "B2GP-PLYP-D3(BJ)": 0.76, "CCSD(T)": 0.73}, {"member": "e⁻ + VOCl3 → VOCl2 + Cl⁻", "note": "ωB97M-V is 0.51 eV from CCSD(T) for this value, so the main value is unsure. CCSD(T) is unsure, since its triples move it by 0.79 eV for this value.", "ωB97M-V": -0.56, "PBE0-D3(BJ)": -0.3, "r²SCAN-D4": 0.11, "B2GP-PLYP-D3(BJ)": 0.31, "CCSD(T)": -0.05}], "agreement": {"margin": 0.05, "all methods": {"on_each_member's_sign": {"agree": 2, "disagree": 1}, "on_each_pair's_order": {"agree": 2, "disagree": 1}}, "PBE0-D3(BJ) against ωB97M-V": {"on_each_member's_sign": {"agree": 3, "disagree": 0}, "on_each_pair's_order": {"agree": 3, "disagree": 0}, "mean_difference": 0.09, "mean_absolute_difference_as_percent_of_the_mean_size": 33.7, "mean_absolute_difference_in_changes_between_members_as_percent_of_their_mean_size": 28.7}, "r²SCAN-D4 against ωB97M-V": {"on_each_member's_sign": {"agree": 2, "disagree": 1}, "on_each_pair's_order": {"agree": 2, "disagree": 1}, "mean_difference": 0.36, "mean_absolute_difference_as_percent_of_the_mean_size": 86.2, "mean_absolute_difference_in_changes_between_members_as_percent_of_their_mean_size": 60.7}, "B2GP-PLYP-D3(BJ) against ωB97M-V": {"on_each_member's_sign": {"agree": 2, "disagree": 1}, "on_each_pair's_order": {"agree": 3, "disagree": 0}, "mean_difference": 0.433, "mean_absolute_difference_as_percent_of_the_mean_size": 74.0, "mean_absolute_difference_in_changes_between_members_as_percent_of_their_mean_size": 59.3}, "CCSD(T) against ωB97M-V": {"on_each_member's_sign": {"agree": 2, "disagree": 0, "too_close_to_tell": 1}, "on_each_pair's_order": {"agree": 3, "disagree": 0}, "mean_difference": 0.307, "mean_absolute_difference_as_percent_of_the_mean_size": 51.9, "mean_absolute_difference_in_changes_between_members_as_percent_of_their_mean_size": 34.7}}}, {"quantity": "the threshold at 0 K of dissociative ionisation, in eV", "methods_and_checks": ["A threshold is the least energy that an electron has to bring for the parts at rest, with no barrier or resonance calculated, and a negative one means that the step gives out energy. Single points in PySCF, in a triple-zeta basis with diffuse functions (quadruple zeta for CCSD(T)), on ωB97X-D3(BJ) structures, with a shared spin–orbit shift and, unless the value is vertical, zero-point energy. A member may never have been made. Each ion has the lowest form that any start reached. Other isomers weren't searched for, and may lie lower. The check that follows covers only the members that are marked as within it. On 16 measured thresholds of dissociative ionisation (of halomethanes, three hydrides and three carbonyls), ωB97M-V is off by a mean of 0.25 eV (2.1%), which passes the limit of 3% that was set beforehand, as do its trends."], "members": [{"member": "e⁻ + VOCl → VO⁺ + Cl + 2 e⁻", "ωB97M-V": 11.73, "PBE0-D3(BJ)": 11.75, "r²SCAN-D4": 11.88, "B2GP-PLYP-D3(BJ)": 11.65, "CCSD(T)": 11.73}, {"member": "e⁻ + VOCl2 → VOCl⁺ + Cl + 2 e⁻", "note": "In r²SCAN-D4, VOCl⁺ slid away from the electronic state that it started in.", "ωB97M-V": 12.81, "PBE0-D3(BJ)": 12.85, "r²SCAN-D4": 12.96, "B2GP-PLYP-D3(BJ)": 12.82, "CCSD(T)": 12.91}, {"member": "e⁻ + VOCl3 → VOCl2⁺ + Cl + 2 e⁻", "ωB97M-V": 13.14, "PBE0-D3(BJ)": 13.16, "r²SCAN-D4": 13.24, "B2GP-PLYP-D3(BJ)": 13.04, "CCSD(T)": 13.14}], "agreement": {"margin": 0.05, "all methods": {"on_each_member's_sign": {"agree": 3, "disagree": 0}, "on_each_pair's_order": {"agree": 3, "disagree": 0}}, "PBE0-D3(BJ) against ωB97M-V": {"on_each_member's_sign": {"agree": 3, "disagree": 0}, "on_each_pair's_order": {"agree": 3, "disagree": 0}, "mean_difference": 0.0267, "mean_absolute_difference_as_percent_of_the_mean_size": 0.2, "mean_absolute_difference_in_changes_between_members_as_percent_of_their_mean_size": 1.4}, "r²SCAN-D4 against ωB97M-V": {"on_each_member's_sign": {"agree": 3, "disagree": 0}, "on_each_pair's_order": {"agree": 3, "disagree": 0}, "mean_difference": 0.133, "mean_absolute_difference_as_percent_of_the_mean_size": 1.1, "mean_absolute_difference_in_changes_between_members_as_percent_of_their_mean_size": 3.5}, "B2GP-PLYP-D3(BJ) against ωB97M-V": {"on_each_member's_sign": {"agree": 3, "disagree": 0}, "on_each_pair's_order": {"agree": 3, "disagree": 0}, "mean_difference": -0.0567, "mean_absolute_difference_as_percent_of_the_mean_size": 0.5, "mean_absolute_difference_in_changes_between_members_as_percent_of_their_mean_size": 7.8}, "CCSD(T) against ωB97M-V": {"on_each_member's_sign": {"agree": 3, "disagree": 0}, "on_each_pair's_order": {"agree": 3, "disagree": 0}, "mean_difference": 0.0333, "mean_absolute_difference_as_percent_of_the_mean_size": 0.3, "mean_absolute_difference_in_changes_between_members_as_percent_of_their_mean_size": 7.1}}}, {"quantity": "the threshold at 0 K of dissociative attachment, with the electron on what remains, in eV", "methods_and_checks": ["A threshold is the least energy that an electron has to bring for the parts at rest, with no barrier or resonance calculated, and a negative one means that the step gives out energy. Single points in PySCF, in a triple-zeta basis with diffuse functions (quadruple zeta for CCSD(T)), on ωB97X-D3(BJ) structures, with a shared spin–orbit shift and, unless the value is vertical, zero-point energy. A member may never have been made. Each ion has the lowest form that any start reached. Other isomers weren't searched for, and may lie lower. Thresholds of attachment aren't checked against measurements."], "members": [{"member": "e⁻ + VOCl → VO⁻ + Cl", "note": "In the reference determinant of CCSD(T), VO⁻ is a mixture of spins (⟨S²⟩ is 2.18, against 2.00 for a pure triplet), which makes CCSD(T) and B2GP-PLYP-D3(BJ) less sure.", "ωB97M-V": 3.39, "PBE0-D3(BJ)": 3.37, "r²SCAN-D4": 3.42, "B2GP-PLYP-D3(BJ)": 3.47, "CCSD(T)": 3.25}, {"member": "e⁻ + VOCl2 → VOCl⁻ + Cl", "note": "CCSD(T) is unsure, since its triples move it by 0.62 eV for this value.", "ωB97M-V": 2.2, "PBE0-D3(BJ)": 2.18, "r²SCAN-D4": 2.56, "B2GP-PLYP-D3(BJ)": 2.62, "CCSD(T)": 2.5}, {"member": "e⁻ + VOCl3 → VOCl2⁻ + Cl", "note": "ωB97M-V is 0.73 eV from CCSD(T) for this value, so the main value is unsure. CCSD(T) is unsure, since its triples move it by 1.29 eV for this value.", "ωB97M-V": 0.03, "PBE0-D3(BJ)": 0.35, "r²SCAN-D4": 1.11, "B2GP-PLYP-D3(BJ)": 1.24, "CCSD(T)": 0.76}], "agreement": {"margin": 0.05, "all methods": {"on_each_member's_sign": {"agree": 2, "disagree": 0, "too_close_to_tell": 1}, "on_each_pair's_order": {"agree": 3, "disagree": 0}}, "PBE0-D3(BJ) against ωB97M-V": {"on_each_member's_sign": {"agree": 2, "disagree": 0, "too_close_to_tell": 1}, "on_each_pair's_order": {"agree": 3, "disagree": 0}, "mean_difference": 0.0933, "mean_absolute_difference_as_percent_of_the_mean_size": 6.4, "mean_absolute_difference_in_changes_between_members_as_percent_of_their_mean_size": 10.1}, "r²SCAN-D4 against ωB97M-V": {"on_each_member's_sign": {"agree": 2, "disagree": 0, "too_close_to_tell": 1}, "on_each_pair's_order": {"agree": 3, "disagree": 0}, "mean_difference": 0.49, "mean_absolute_difference_as_percent_of_the_mean_size": 26.2, "mean_absolute_difference_in_changes_between_members_as_percent_of_their_mean_size": 31.3}, "B2GP-PLYP-D3(BJ) against ωB97M-V": {"on_each_member's_sign": {"agree": 2, "disagree": 0, "too_close_to_tell": 1}, "on_each_pair's_order": {"agree": 3, "disagree": 0}, "mean_difference": 0.57, "mean_absolute_difference_as_percent_of_the_mean_size": 30.4, "mean_absolute_difference_in_changes_between_members_as_percent_of_their_mean_size": 33.6}, "CCSD(T) against ωB97M-V": {"on_each_member's_sign": {"agree": 2, "disagree": 0, "too_close_to_tell": 1}, "on_each_pair's_order": {"agree": 3, "disagree": 0}, "mean_difference": 0.297, "mean_absolute_difference_as_percent_of_the_mean_size": 20.8, "mean_absolute_difference_in_changes_between_members_as_percent_of_their_mean_size": 25.9}}}]}